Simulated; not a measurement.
{"formula": "Co3InSnS2", "space_group": "R-3m", "property": "electronic permittivity and Born charges", "method": {"name": "HSE06 perturbation theory, with the ions held, on the structure from r²SCAN", "program": "dft", "known_error": "In our tests of HSE06 on 19 crystals without moments, the electronic permittivity was typically 2% from the measured one, and at worst 35% too low."}, "notes": ["The indices and the reflectance, at normal incidence, hold well below the gap and above the vibrations, and the polarisability is by Clausius and Mossotti's relation. A single permittivity is a mean over directions, and the single index and the reflectance follow from the mean electronic permittivity. The principal indices are listed lowest first, and the birefringence is their spread.", "Tensors have x along a and y in the plane of a and b, and a Born tensor is that of the atom at its site's listed position, with a row for each direction of the field.", "The structure's stability wasn't tested in HSE06.", "The values leave out spin–orbit coupling.", "The remaining notes are on the crystal's structure and ground state.", "r²SCAN puts the magnetic metals Cr, Fe and Co too low in energy beside many of their compounds, so this crystal's energy above the hull may be too high."], "caution": "Some of these results are doubtful; see the notes after them.", "values": {"electronic_permittivity": 20.1, "refractive_index": 4.49, "principal_refractive_indices": [3.749, 4.813, 4.813], "birefringence": 1.064, "reflectance_below_the_gap": 0.404, "electronic_polarisability_Å3_per_formula_unit": 22.2, "electronic_permittivity_tensor": [[23.2, 0, 0], [0, 23.2, 0], [0, 0, 14.1]], "born_charges_e": [{"site": "Co", "mean": -2.57, "tensor": [[-1.17, 0, 0], [0, -4.92, -0.65], [0, 0.87, -1.62]]}, {"site": "In", "mean": 3.29, "tensor": [[2.76, 0, 0], [0, 2.76, 0], [0, 0, 4.33]]}, {"site": "Sn", "mean": 4.74, "tensor": [[4.8, 0, 0], [0, 4.8, 0], [0, 0, 4.63]]}, {"site": "S", "mean": -0.16, "tensor": [[0.78, 0, 0], [0, 0.78, 0], [0, 0, -2.06]]}]}, "structure": {"cell": {"a": 5.252, "c": 13.528}, "sites": [["Co", "9d", 0.5, 0, 0.5], ["In", "3a", 0, 0, 0], ["Sn", "3b", 0, 0, 0.5], ["S", "6c", 0, 0, 0.279]], "relaxed_in": "r²SCAN", "starting_structure": "a calculated one from the Materials Project"}, "ground_state": {"method": "r²SCAN", "program": "dft", "energy_above_hull_meV_per_atom": 34, "magnetic_order": "none"}, "notes_on_the_results": {"notes": ["Where the gap without exact exchange is narrow or closed, as it is here, HSE06's electronic permittivity can be far off.", "The remaining notes are on the crystal's structure and ground state.", "In r²SCAN, a gap as narrow as this crystal's is often half the real one, or less."]}, "run_times": {"this_property": ["HSE06 single point (7 atoms, 4×4×4 k-mesh): 10 s on 16 vCPUs (AMD EPYC).", "HSE06 DFPT permittivity and Born charges with their ground state (7 atoms, 4×4×4 k-mesh, 6×6×6 k-mesh for the field's response in a reduced basis, 8×8×8 k-mesh for the sum of the electric susceptibility, 3×3×3 k-mesh for the exact exchange in that response): 5.5 min on 16 vCPUs (AMD EPYC).", "Together these used 91 vCPU-minutes."]}}